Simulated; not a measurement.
{"material": "amorphous Er₀.₅Si₀.₅O₁.₀₇N₀.₄₆ on GaN", "family": "amorphous insulators on GaN and silicon carbide", "design": {"channel": "GaN", "host": "Si", "guest": "Er", "share": 0.5, "nitrogen": 0.3}, "what": "one periodic stack of amorphous Er₀.₅Si₀.₅O₁.₀₇N₀.₄₆ and GaN(0001), with two interfaces", "formula": "Er23Ga120H18N143O55Si23", "method": "Quenched from the melt with the learned potential PET-MAD, and partly relaxed in r²SCAN (our DFT code) with the channel's inner planes held. The barriers use this stack's line-up, HSE06 edges for the channel, and dielectric-dependent PBE0 edges for the vibrating glass. The channel is two mirrored halves, whose backs are capped with hydrogen and face each other across a gap.", "check_against_measurements": {"summary": "Barriers for holes were compared with 18 photoemission values from three groups, mostly of simple oxides on GaN. A change of insulator within one group's values was 0.63 eV off, against 1.03 eV for predicting no change, but among the metal oxides alone it was hardly better than predicting no change. Barriers for electrons failed the same check (1.6 eV off, no better than no change), and oxynitrides, the interface's own dipole and the other properties are unchecked.", "properties": {"barrier for holes": {"bar": "missed, with an error in a change of 0.63 eV, where 0.5 was allowed and predicting no change gives 1.03", "least_change_taken_as_resolved": "0.65 eV"}}, "failed": {"barrier for electrons": "an error in a change of 1.63 eV, against a bar of 0.50 and 1.60 for predicting no change"}}, "known_limit": "Against 12 measured cases on GaN and SiC, ten of this method's conduction edges were within about 0.8 eV, as often high as low. MgO's was about 3 eV too low, and that of an oxide of Al and Ti 1.5 eV too high. So a change in the barrier for electrons between insulators was no better than predicting none. Where our DFT code holds a lanthanide's 4f shell in the core, it uses pslibrary's PAW files with an added f projector. That projector was set by agreement with VASP, so a repeat in VASP isn't wholly independent.", "caveats": ["The learned potential treated Er as Y. DFT has Er with its 4f shell in the core, so the edges leave out any 4f levels.", "By our own rule, a cell is partly crystallised if its cations' strongest Bragg peak is over half a perfect crystal's. Glassy ones have 0.15 to 0.4 of it, and some lie between.", "The hybrid's gaps of these glasses can miss those of real films by about 2 eV either way. Silica's is 9.9 eV against a measured 8.9 (Afanas'ev and Stesmans, 2000), and MgO's barriers on GaN are 2.3 eV for holes and 0.1 for electrons, against a measured 1.2 and 2.8 (Supardan and colleagues, 2019)."], "against_photoemission": "This very pair wasn't compared. In the check's SiO₂ on GaN, the barrier for holes is within 0.1 eV of the median of 2 series of measurements (whose values span 1.2 eV). Nitrogen moves the valence edge, and this design may miss by another amount.", "quench_ps": 13.8, "partly_crystallised": false, "strongest_bragg_peak_of_the_cations": 0.198, "barriers_ev": {"electrons": 2.356, "holes": -0.014}, "r2scan_gap_at_one_k_point_ev": 1.234, "largest_force_left_ev_angstrom": 0.089, "structure_from_learned_potential": {"lattice_angstrom": [[9.567, 5.524, 0.0], [-9.567, 5.524, 0.0], [0.0, 0.0, 47.062]], "sites_fractional": [["Ga", 0.0036, 0.5087, 0.5993], ["Ga", 0.1621, 0.8325, 0.5981], ["Ga", 0.996, 0.003, 0.5944], ["Ga", 0.1681, 0.3353, 0.5887], ["Ga", 0.334, 0.6729, 0.5961], ["Ga", 0.3442, 0.1706, 0.6023], ["Ga", 0.5016, 0.507, 0.5978], ["Ga", 0.6703, 0.8427, 0.5963], ["Ga", 0.4996, 0.9973, 0.5884], ["Ga", 0.6714, 0.3292, 0.6033], ["Ga", 0.8279, 0.6637, 0.5936], ["Ga", 0.8377, 0.1729, 0.5904], ["N", 0.1662, 0.6701, 0.5826], ["N", 0.3311, 0.9996, 0.5835], ["N", 0.1725, 0.1682, 0.584], ["N", 0.3347, 0.5044, 0.5827], ["N", 0.5013, 0.8328, 0.5804], ["N", 0.5057, 0.3372, 0.5859], ["N", 0.6655, 0.6725, 0.5824], ["N", 0.8358, 0.005, 0.5796], ["N", 0.6657, 0.1688, 0.5824], ["N", 0.8314, 0.4941, 0.5834], ["N", 0.9975, 0.8359, 0.5824], ["N", 0.0062, 0.3457, 0.5814], ["Ga", 0.1659, 0.6669, 0.5415], ["Ga", 0.3304, 0.9997, 0.5411], ["Ga", 0.1682, 0.165, 0.5409], ["Ga", 0.3361, 0.5027, 0.5404], ["Ga", 0.5004, 0.8319, 0.5395], ["Ga", 0.5016, 0.3337, 0.5434], ["Ga", 0.6663, 0.6673, 0.541], ["Ga", 0.8332, 0.999, 0.5394], ["Ga", 0.6668, 0.1694, 0.5401], ["Ga", 0.8327, 0.4976, 0.5419], ["Ga", 0.9998, 0.8331, 0.5409], ["Ga", 0.0008, 0.3368, 0.5397], ["N", 0.0, 0.5, 0.5274], ["N", 0.1667, 0.8333, 0.5274], ["N", 0.0, 0.0, 0.5274], ["N", 0.1667, 0.3333, 0.5274], ["N", 0.3333, 0.6667, 0.5274], ["N", 0.3333, 0.1667, 0.5274], ["N", 0.5, 0.5, 0.5274], ["N", 0.6667, 0.8333, 0.5274], ["N", 0.5, 0.0, 0.5274], ["N", 0.6667, 0.3333, 0.5274], ["N", 0.8333, 0.6667, 0.5274], ["N", 0.8333, 0.1667, 0.5274], ["Ga", 0.0, 0.5, 0.4858], ["Ga", 0.1667, 0.8333, 0.4858], ["Ga", 0.0, 0.0, 0.4858], ["Ga", 0.1667, 0.3333, 0.4858], ["Ga", 0.3333, 0.6667, 0.4858], ["Ga", 0.3333, 0.1667, 0.4858], ["Ga", 0.5, 0.5, 0.4858], ["Ga", 0.6667, 0.8333, 0.4858], ["Ga", 0.5, 0.0, 0.4858], ["Ga", 0.6667, 0.3333, 0.4858], ["Ga", 0.8333, 0.6667, 0.4858], ["Ga", 0.8333, 0.1667, 0.4858], ["N", 0.1667, 0.6667, 0.4722], ["N", 0.3333, 1.0, 0.4722], ["N", 0.1667, 0.1667, 0.4722], ["N", 0.3333, 0.5, 0.4722], ["N", 0.5, 0.8333, 0.4722], ["N", 0.5, 0.3333, 0.4722], ["N", 0.6667, 0.6667, 0.4722], ["N", 0.8333, 1.0, 0.4722], ["N", 0.6667, 0.1667, 0.4722], ["N", 0.8333, 0.5, 0.4722], ["N", 0.0, 0.8333, 0.4722], ["N", 1.0, 0.3333, 0.4722], ["Ga", 0.1667, 0.6667, 0.4306], ["Ga", 0.3333, 1.0, 0.4306], ["Ga", 0.1667, 0.1667, 0.4306], ["Ga", 0.3333, 0.5, 0.4306], ["Ga", 0.5, 0.8333, 0.4306], ["Ga", 0.5, 0.3333, 0.4306], ["Ga", 0.6667, 0.6667, 0.4306], ["Ga", 0.8333, 1.0, 0.4306], ["Ga", 0.6667, 0.1667, 0.4306], ["Ga", 0.8333, 0.5, 0.4306], ["Ga", 0.0, 0.8333, 0.4306], ["Ga", 1.0, 0.3333, 0.4306], ["N", 0.0, 0.5, 0.417], ["N", 0.1667, 0.8333, 0.417], ["N", 0.0, 0.0, 0.417], ["N", 0.1667, 0.3333, 0.417], ["N", 0.3333, 0.6667, 0.417], ["N", 0.3333, 0.1667, 0.417], ["N", 0.5, 0.5, 0.417], ["N", 0.6667, 0.8333, 0.417], ["N", 0.5, 0.0, 0.417], ["N", 0.6667, 0.3333, 0.417], ["N", 0.8333, 0.6667, 0.417], ["N", 0.8333, 0.1667, 0.417], ["Ga", 0.0, 0.5, 0.3754], ["Ga", 0.1667, 0.8333, 0.3754], ["Ga", 0.0, 0.0, 0.3754], ["Ga", 0.1667, 0.3333, 0.3754], ["Ga", 0.3333, 0.6667, 0.3754], ["Ga", 0.3333, 0.1667, 0.3754], ["Ga", 0.5, 0.5, 0.3754], ["Ga", 0.6667, 0.8333, 0.3754], ["Ga", 0.5, 0.0, 0.3754], ["Ga", 0.6667, 0.3333, 0.3754], ["Ga", 0.8333, 0.6667, 0.3754], ["Ga", 0.8333, 0.1667, 0.3754], ["N", 0.1667, 0.6667, 0.3618], ["N", 0.3333, 1.0, 0.3618], ["N", 0.1667, 0.1667, 0.3618], ["N", 0.3333, 0.5, 0.3618], ["N", 0.5, 0.8333, 0.3618], ["N", 0.5, 0.3333, 0.3618], ["N", 0.6667, 0.6667, 0.3618], ["N", 0.8333, 1.0, 0.3618], ["N", 0.6667, 0.1667, 0.3618], ["N", 0.8333, 0.5, 0.3618], ["N", 0.0, 0.8333, 0.3618], ["N", 1.0, 0.3333, 0.3618], ["H", 0.3333, 1.0, 0.3402], ["H", 0.1667, 0.1667, 0.3402], ["H", 0.3333, 0.5, 0.3402], ["H", 0.5, 0.8333, 0.3402], ["H", 0.6667, 0.6667, 0.3402], ["H", 0.6667, 0.1667, 0.3402], ["H", 0.8333, 0.5, 0.3402], ["H", 0.0, 0.8333, 0.3402], ["H", 1.0, 0.3333, 0.3402], ["Ga", 0.002, 0.5036, 0.9959], ["Ga", 0.1676, 0.831, 0.003], ["Ga", 0.9949, 0.992, 0.0017], ["Ga", 0.1691, 0.3274, 0.9974], ["Ga", 0.3364, 0.6636, 0.0004], ["Ga", 0.3364, 0.164, 0.0024], ["Ga", 0.4993, 0.4924, 0.0028], ["Ga", 0.6639, 0.827, 0.0026], ["Ga", 0.4983, 0.9956, 0.9997], ["Ga", 0.6721, 0.3281, 0.9985], ["Ga", 0.8361, 0.6602, 0.9999], ["Ga", 0.8306, 0.1619, 0.9997], ["N", 0.1705, 0.6636, 0.0135], ["N", 0.3335, 0.9977, 0.0147], ["N", 0.1638, 0.1613, 0.0128], ["N", 0.3303, 0.4916, 0.0135], ["N", 0.5007, 0.8302, 0.0143], ["N", 0.5047, 0.3302, 0.0141], ["N", 0.6668, 0.6608, 0.0137], ["N", 0.8298, 0.9954, 0.0141], ["N", 0.6671, 0.1606, 0.0148], ["N", 0.8352, 0.4964, 0.0137], ["N", 0.9992, 0.83, 0.015], ["N", 0.0031, 0.3323, 0.0099], ["Ga", 0.1666, 0.6651, 0.055], ["Ga", 0.334, 0.9996, 0.0558], ["Ga", 0.1661, 0.1665, 0.0551], ["Ga", 0.3321, 0.4987, 0.0553], ["Ga", 0.4999, 0.8336, 0.0556], ["Ga", 0.5021, 0.333, 0.0556], ["Ga", 0.6676, 0.6659, 0.0556], ["Ga", 0.8327, 0.0002, 0.0557], ["Ga", 0.6667, 0.1662, 0.0553], ["Ga", 0.8337, 0.499, 0.0547], ["Ga", 0.9996, 0.8327, 0.0559], ["Ga", 0.0006, 0.3341, 0.0536], ["N", 0.0, 0.5, 0.0688], ["N", 0.1667, 0.8333, 0.0688], ["N", 0.0, 0.0, 0.0688], ["N", 0.1667, 0.3333, 0.0688], ["N", 0.3333, 0.6667, 0.0688], ["N", 0.3333, 0.1667, 0.0688], ["N", 0.5, 0.5, 0.0688], ["N", 0.6667, 0.8333, 0.0688], ["N", 0.5, 0.0, 0.0688], ["N", 0.6667, 0.3333, 0.0688], ["N", 0.8333, 0.6667, 0.0688], ["N", 0.8333, 0.1667, 0.0688], ["Ga", 0.0, 0.5, 0.1104], ["Ga", 0.1667, 0.8333, 0.1104], ["Ga", 0.0, 0.0, 0.1104], ["Ga", 0.1667, 0.3333, 0.1104], ["Ga", 0.3333, 0.6667, 0.1104], ["Ga", 0.3333, 0.1667, 0.1104], ["Ga", 0.5, 0.5, 0.1104], ["Ga", 0.6667, 0.8333, 0.1104], ["Ga", 0.5, 0.0, 0.1104], ["Ga", 0.6667, 0.3333, 0.1104], ["Ga", 0.8333, 0.6667, 0.1104], ["Ga", 0.8333, 0.1667, 0.1104], ["N", 0.1667, 0.6667, 0.124], ["N", 0.3333, 1.0, 0.124], ["N", 0.1667, 0.1667, 0.124], ["N", 0.3333, 0.5, 0.124], ["N", 0.5, 0.8333, 0.124], ["N", 0.5, 0.3333, 0.124], ["N", 0.6667, 0.6667, 0.124], ["N", 0.8333, 1.0, 0.124], ["N", 0.6667, 0.1667, 0.124], ["N", 0.8333, 0.5, 0.124], ["N", 0.0, 0.8333, 0.124], ["N", 1.0, 0.3333, 0.124], ["Ga", 0.1667, 0.6667, 0.1656], ["Ga", 0.3333, 1.0, 0.1656], ["Ga", 0.1667, 0.1667, 0.1656], ["Ga", 0.3333, 0.5, 0.1656], ["Ga", 0.5, 0.8333, 0.1656], ["Ga", 0.5, 0.3333, 0.1656], ["Ga", 0.6667, 0.6667, 0.1656], ["Ga", 0.8333, 1.0, 0.1656], ["Ga", 0.6667, 0.1667, 0.1656], ["Ga", 0.8333, 0.5, 0.1656], ["Ga", 0.0, 0.8333, 0.1656], ["Ga", 1.0, 0.3333, 0.1656], ["N", 0.0, 0.5, 0.1792], ["N", 0.1667, 0.8333, 0.1792], ["N", 0.0, 0.0, 0.1792], ["N", 0.1667, 0.3333, 0.1792], ["N", 0.3333, 0.6667, 0.1792], ["N", 0.3333, 0.1667, 0.1792], ["N", 0.5, 0.5, 0.1792], ["N", 0.6667, 0.8333, 0.1792], ["N", 0.5, 0.0, 0.1792], ["N", 0.6667, 0.3333, 0.1792], ["N", 0.8333, 0.6667, 0.1792], ["N", 0.8333, 0.1667, 0.1792], ["Ga", 0.0, 0.5, 0.2207], ["Ga", 0.1667, 0.8333, 0.2207], ["Ga", 0.0, 0.0, 0.2207], ["Ga", 0.1667, 0.3333, 0.2207], ["Ga", 0.3333, 0.6667, 0.2207], ["Ga", 0.3333, 0.1667, 0.2207], ["Ga", 0.5, 0.5, 0.2207], ["Ga", 0.6667, 0.8333, 0.2207], ["Ga", 0.5, 0.0, 0.2207], ["Ga", 0.6667, 0.3333, 0.2207], ["Ga", 0.8333, 0.6667, 0.2207], ["Ga", 0.8333, 0.1667, 0.2207], ["N", 0.1667, 0.6667, 0.2343], ["N", 0.3333, 1.0, 0.2343], ["N", 0.1667, 0.1667, 0.2343], ["N", 0.3333, 0.5, 0.2343], ["N", 0.5, 0.8333, 0.2343], ["N", 0.5, 0.3333, 0.2343], ["N", 0.6667, 0.6667, 0.2343], ["N", 0.8333, 1.0, 0.2343], ["N", 0.6667, 0.1667, 0.2343], ["N", 0.8333, 0.5, 0.2343], ["N", 0.0, 0.8333, 0.2343], ["N", 1.0, 0.3333, 0.2343], ["H", 0.3333, 1.0, 0.256], ["H", 0.1667, 0.1667, 0.256], ["H", 0.3333, 0.5, 0.256], ["H", 0.5, 0.8333, 0.256], ["H", 0.6667, 0.6667, 0.256], ["H", 0.6667, 0.1667, 0.256], ["H", 0.8333, 0.5, 0.256], ["H", 0.0, 0.8333, 0.256], ["H", 1.0, 0.3333, 0.256], ["Si", 0.5766, 0.056, 0.8897], ["Si", 0.8303, 0.8146, 0.9486], ["O", 0.3259, 0.7511, 0.7443], ["N", 0.5825, 0.7058, 0.7603], ["Er", 0.7454, 0.2305, 0.8255], ["Si", 0.2207, 0.5084, 0.8296], ["O", 0.672, 0.8782, 0.7128], ["N", 0.845, 0.9643, 0.7588], ["N", 0.0064, 0.8565, 0.8631], ["O", 0.82, 0.633, 0.6329], ["N", 0.3334, 0.2133, 0.7257], ["Er", 0.5426, 0.3361, 0.8768], ["O", 0.6997, 0.6823, 0.6791], ["Er", 0.4275, 0.4093, 0.818], ["Er", 0.1355, 0.1045, 0.8562], ["N", 0.4738, 0.1003, 0.7153], ["O", 0.2602, 0.436, 0.7308], ["O", 0.3889, 0.6669, 0.9634], ["Si", 0.0017, 0.3046, 0.8744], ["N", 0.906, 0.2215, 0.7889], ["Si", 0.0693, 0.2376, 0.7911], ["O", 0.3464, 0.2323, 0.8483], ["N", 0.1161, 0.8121, 0.6376], ["O", 0.4959, 0.6337, 0.9144], ["O", 0.59, 0.4008, 0.7054], ["Er", 0.9401, 0.1028, 0.7143], ["O", 0.8201, 0.6213, 0.8412], ["Si", 0.3527, 0.3181, 0.9459], ["Er", 0.852, 0.3738, 0.7574], ["Er", 0.5186, 0.9301, 0.732], ["Er", 0.8514, 0.3944, 0.928], ["O", 0.9725, 0.0218, 0.6343], ["O", 0.1073, 0.5542, 0.7061], ["N", 0.8663, 0.6932, 0.96], ["O", 0.358, 0.7126, 0.6333], ["N", 0.6867, 0.301, 0.9603], ["O", 0.392, 0.3031, 0.9142], ["Er", 0.8886, 0.3255, 0.6632], ["Si", 0.5144, 0.2634, 0.7258], ["Er", 0.9632, 0.5947, 0.8704], ["N", 0.6844, 0.9003, 0.6338], ["N", 0.9406, 0.1233, 0.8748], ["O", 0.6134, 0.3144, 0.7541], ["Er", 0.034, 0.9515, 0.7783], ["Si", 0.8596, 0.7889, 0.8425], ["Er", 0.1059, 0.7055, 0.7405], ["N", 0.7375, 0.8205, 0.8561], ["N", 0.1988, 0.3941, 0.8035], ["O", 0.7795, 0.4688, 0.8933], ["O", 0.8058, 0.1371, 0.9593], ["Si", 0.9676, 0.6615, 0.6469], ["N", 0.8629, 0.4684, 0.8029], ["O", 0.0715, 0.3122, 0.691], ["O", 0.6386, 0.9496, 0.8839], ["Si", 0.716, 0.8227, 0.7407], ["Si", 0.8508, 0.7628, 0.6938], ["N", 0.0064, 0.5312, 0.6407], ["O", 0.4059, 0.4036, 0.7671], ["Er", 0.49, 0.0895, 0.6651], ["O", 0.6775, 0.1541, 0.9162], ["N", 0.0456, 0.7443, 0.9122], ["O", 0.9068, 0.3569, 0.8585], ["O", 0.6056, 0.1637, 0.8644], ["Si", 0.0358, 0.594, 0.7986], ["Si", 0.0203, 0.6988, 0.9478], ["O", 0.0077, 0.3328, 0.9088], ["Er", 0.5347, 0.7356, 0.6639], ["Si", 0.4994, 0.6405, 0.9474], ["Si", 0.7401, 0.4997, 0.8162], ["Er", 0.6609, 0.5394, 0.7508], ["O", 0.8677, 0.8343, 0.8095], ["O", 0.936, 0.6818, 0.6819], ["O", 0.0745, 0.1138, 0.8118], ["O", 0.0891, 0.5391, 0.7712], ["O", 0.416, 0.9778, 0.8984], ["O", 0.1212, 0.5888, 0.828], ["Si", 0.7765, 0.9884, 0.8627], ["Si", 0.2934, 0.04, 0.7208], ["O", 0.0663, 0.7481, 0.7892], ["Si", 0.834, 0.0375, 0.644], ["O", 0.8283, 0.0952, 0.6755], ["O", 0.879, 0.1904, 0.6283], ["O", 0.2298, 0.9408, 0.6926], ["O", 0.5333, 0.5069, 0.8582], ["Er", 0.138, 0.0029, 0.6583], ["N", 0.3486, 0.143, 0.6413], ["N", 0.4971, 0.0033, 0.9602], ["O", 0.8067, 0.1713, 0.7357], ["O", 0.1963, 0.2991, 0.9553], ["O", 0.9393, 0.9704, 0.9626], ["O", 0.1565, 0.8383, 0.9634], ["O", 0.1893, 0.9436, 0.7461], ["O", 0.8097, 0.7475, 0.7283], ["Er", 0.9941, 0.1383, 0.9276], ["O", 0.6535, 0.5509, 0.7973], ["O", 0.1625, 0.4097, 0.8604], ["O", 0.1231, 0.0324, 0.9077], ["N", 0.1148, 0.1901, 0.7587], ["O", 0.6245, 0.3518, 0.8295], ["O", 0.8753, 0.5632, 0.743], ["Er", 0.6565, 0.8372, 0.803], ["O", 0.4515, 0.88, 0.68], ["Si", 0.6525, 0.1382, 0.9514], ["Er", 0.2384, 0.7197, 0.668], ["Er", 0.3173, 0.9979, 0.935], ["Si", 0.275, 0.3018, 0.7462], ["O", 0.3199, 0.5686, 0.682], ["Er", 0.5148, 0.6776, 0.87], ["Si", 0.1912, 0.4664, 0.7019], ["O", 0.8623, 0.8542, 0.9149], ["O", 0.6646, 0.7689, 0.9589], ["O", 0.736, 0.0309, 0.8329], ["O", 0.3495, 0.1861, 0.9629], ["O", 0.4729, 0.4802, 0.9604], ["O", 0.5059, 0.5366, 0.6361], ["Er", 0.3417, 0.5908, 0.769], ["Er", 0.6228, 0.4681, 0.6601], ["N", 0.6791, 0.3004, 0.6446], ["Si", 0.7912, 0.0869, 0.7673], ["Si", 0.0096, 0.8671, 0.8994], ["N", 0.3964, 0.6272, 0.8257], ["N", 0.6238, 0.9981, 0.7772], ["O", 0.956, 0.93, 0.691], ["N", 0.0133, 0.5496, 0.9574]]}, "structure_after_r2scan": {"lattice_angstrom": [[9.567, 5.524, 0.0], [-9.567, 5.524, 0.0], [0.0, 0.0, 47.062]], "sites_fractional": [["Ga", 0.0022, 0.5085, 0.6001], ["Ga", 0.1622, 0.832, 0.5986], ["Ga", 0.9949, 0.0026, 0.5947], ["Ga", 0.1674, 0.3352, 0.5894], ["Ga", 0.3342, 0.6726, 0.5968], ["Ga", 0.3416, 0.1689, 0.6021], ["Ga", 0.5011, 0.5062, 0.5988], ["Ga", 0.6694, 0.8428, 0.5971], ["Ga", 0.4994, 0.9965, 0.59], ["Ga", 0.6686, 0.3293, 0.6042], ["Ga", 0.8277, 0.6634, 0.594], ["Ga", 0.8364, 0.1726, 0.5912], ["N", 0.1659, 0.6692, 0.5831], ["N", 0.331, 0.9981, 0.5835], ["N", 0.1703, 0.1677, 0.5838], ["N", 0.3345, 0.5039, 0.5831], ["N", 0.5011, 0.8325, 0.5808], ["N", 0.5044, 0.337, 0.5859], ["N", 0.6654, 0.6723, 0.5828], ["N", 0.8352, 0.0053, 0.5799], ["N", 0.6649, 0.1688, 0.5829], ["N", 0.8309, 0.4944, 0.5836], ["N", 0.9972, 0.8357, 0.5827], ["N", 0.005, 0.3452, 0.5818], ["Ga", 0.1658, 0.6667, 0.542], ["Ga", 0.3308, 0.9994, 0.5415], ["Ga", 0.168, 0.1652, 0.5412], ["Ga", 0.3361, 0.5027, 0.5409], ["Ga", 0.5005, 0.8322, 0.5401], ["Ga", 0.5017, 0.3339, 0.5436], ["Ga", 0.6663, 0.6674, 0.5415], ["Ga", 0.8331, 0.9991, 0.5398], ["Ga", 0.6663, 0.1691, 0.5407], ["Ga", 0.8325, 0.4974, 0.5423], ["Ga", 0.9997, 0.8331, 0.5413], ["Ga", 0.0007, 0.3369, 0.5401], ["N", 0.0, 0.5, 0.5274], ["N", 0.1667, 0.8333, 0.5274], ["N", 0.0, 0.0, 0.5274], ["N", 0.1667, 0.3333, 0.5274], ["N", 0.3333, 0.6667, 0.5274], ["N", 0.3333, 0.1667, 0.5274], ["N", 0.5, 0.5, 0.5274], ["N", 0.6667, 0.8333, 0.5274], ["N", 0.5, 0.0, 0.5274], ["N", 0.6667, 0.3333, 0.5274], ["N", 0.8333, 0.6667, 0.5274], ["N", 0.8333, 0.1667, 0.5274], ["Ga", 0.0, 0.5, 0.4858], ["Ga", 0.1667, 0.8333, 0.4858], ["Ga", 0.0, 0.0, 0.4858], ["Ga", 0.1667, 0.3333, 0.4858], ["Ga", 0.3333, 0.6667, 0.4858], ["Ga", 0.3333, 0.1667, 0.4858], ["Ga", 0.5, 0.5, 0.4858], ["Ga", 0.6667, 0.8333, 0.4858], ["Ga", 0.5, 0.0, 0.4858], ["Ga", 0.6667, 0.3333, 0.4858], ["Ga", 0.8333, 0.6667, 0.4858], ["Ga", 0.8333, 0.1667, 0.4858], ["N", 0.1667, 0.6667, 0.4722], ["N", 0.3333, 1.0, 0.4722], ["N", 0.1667, 0.1667, 0.4722], ["N", 0.3333, 0.5, 0.4722], ["N", 0.5, 0.8333, 0.4722], ["N", 0.5, 0.3333, 0.4722], ["N", 0.6667, 0.6667, 0.4722], ["N", 0.8333, 1.0, 0.4722], ["N", 0.6667, 0.1667, 0.4722], ["N", 0.8333, 0.5, 0.4722], ["N", 0.0, 0.8333, 0.4722], ["N", 1.0, 0.3333, 0.4722], ["Ga", 0.1667, 0.6667, 0.4306], ["Ga", 0.3333, 1.0, 0.4306], ["Ga", 0.1667, 0.1667, 0.4306], ["Ga", 0.3333, 0.5, 0.4306], ["Ga", 0.5, 0.8333, 0.4306], ["Ga", 0.5, 0.3333, 0.4306], ["Ga", 0.6667, 0.6667, 0.4306], ["Ga", 0.8333, 1.0, 0.4306], ["Ga", 0.6667, 0.1667, 0.4306], ["Ga", 0.8333, 0.5, 0.4306], ["Ga", 0.0, 0.8333, 0.4306], ["Ga", 1.0, 0.3333, 0.4306], ["N", 0.0, 0.5, 0.417], ["N", 0.1667, 0.8333, 0.417], ["N", 0.0, 0.0, 0.417], ["N", 0.1667, 0.3333, 0.417], ["N", 0.3333, 0.6667, 0.417], ["N", 0.3333, 0.1667, 0.417], ["N", 0.5, 0.5, 0.417], ["N", 0.6667, 0.8333, 0.417], ["N", 0.5, 0.0, 0.417], ["N", 0.6667, 0.3333, 0.417], ["N", 0.8333, 0.6667, 0.417], ["N", 0.8333, 0.1667, 0.417], ["Ga", 0.0, 0.5, 0.3754], ["Ga", 0.1667, 0.8333, 0.3754], ["Ga", 0.0, 0.0, 0.3754], ["Ga", 0.1667, 0.3333, 0.3754], ["Ga", 0.3333, 0.6667, 0.3754], ["Ga", 0.3333, 0.1667, 0.3754], ["Ga", 0.5, 0.5, 0.3754], ["Ga", 0.6667, 0.8333, 0.3754], ["Ga", 0.5, 0.0, 0.3754], ["Ga", 0.6667, 0.3333, 0.3754], ["Ga", 0.8333, 0.6667, 0.3754], ["Ga", 0.8333, 0.1667, 0.3754], ["N", 0.1667, 0.6667, 0.3618], ["N", 0.3333, 1.0, 0.3618], ["N", 0.1667, 0.1667, 0.3618], ["N", 0.3333, 0.5, 0.3618], ["N", 0.5, 0.8333, 0.3618], ["N", 0.5, 0.3333, 0.3618], ["N", 0.6667, 0.6667, 0.3618], ["N", 0.8333, 1.0, 0.3618], ["N", 0.6667, 0.1667, 0.3618], ["N", 0.8333, 0.5, 0.3618], ["N", 0.0, 0.8333, 0.3618], ["N", 1.0, 0.3333, 0.3618], ["H", 0.3333, 1.0, 0.3402], ["H", 0.1667, 0.1667, 0.3402], ["H", 0.3333, 0.5, 0.3402], ["H", 0.5, 0.8333, 0.3402], ["H", 0.6667, 0.6667, 0.3402], ["H", 0.6667, 0.1667, 0.3402], ["H", 0.8333, 0.5, 0.3402], ["H", 0.0, 0.8333, 0.3402], ["H", 1.0, 0.3333, 0.3402], ["Ga", 0.0015, 0.5061, 0.9947], ["Ga", 0.1671, 0.8323, 0.0018], ["Ga", 0.9946, 0.9933, 0.0014], ["Ga", 0.1684, 0.3284, 0.997], ["Ga", 0.3361, 0.6646, 0.0], ["Ga", 0.3358, 0.1653, 0.0024], ["Ga", 0.4989, 0.4937, 0.0022], ["Ga", 0.6637, 0.8286, 0.0019], ["Ga", 0.4975, 0.9972, 0.9991], ["Ga", 0.6726, 0.3295, 0.9981], ["Ga", 0.8357, 0.6621, 0.9993], ["Ga", 0.829, 0.1619, 0.9992], ["N", 0.1704, 0.6655, 0.013], ["N", 0.3324, 0.9982, 0.0144], ["N", 0.1632, 0.1625, 0.0128], ["N", 0.3301, 0.4925, 0.0133], ["N", 0.5007, 0.8315, 0.014], ["N", 0.5044, 0.3318, 0.014], ["N", 0.6663, 0.6622, 0.0134], ["N", 0.8295, 0.9961, 0.0141], ["N", 0.6666, 0.1616, 0.0147], ["N", 0.8354, 0.4986, 0.0134], ["N", 0.9994, 0.8313, 0.0147], ["N", 0.0022, 0.3333, 0.0094], ["Ga", 0.1664, 0.6654, 0.0545], ["Ga", 0.3337, 0.9995, 0.0556], ["Ga", 0.1659, 0.1667, 0.0549], ["Ga", 0.3319, 0.4987, 0.055], ["Ga", 0.5, 0.8339, 0.0553], ["Ga", 0.5021, 0.3333, 0.0553], ["Ga", 0.6676, 0.6661, 0.0553], ["Ga", 0.8324, 0.0003, 0.0555], ["Ga", 0.6666, 0.1662, 0.055], ["Ga", 0.8338, 0.4995, 0.0543], ["Ga", 0.9997, 0.8328, 0.0556], ["Ga", 0.0004, 0.3344, 0.0533], ["N", 0.0, 0.5, 0.0688], ["N", 0.1667, 0.8333, 0.0688], ["N", 0.0, 0.0, 0.0688], ["N", 0.1667, 0.3333, 0.0688], ["N", 0.3333, 0.6667, 0.0688], ["N", 0.3333, 0.1667, 0.0688], ["N", 0.5, 0.5, 0.0688], ["N", 0.6667, 0.8333, 0.0688], ["N", 0.5, 0.0, 0.0688], ["N", 0.6667, 0.3333, 0.0688], ["N", 0.8333, 0.6667, 0.0688], ["N", 0.8333, 0.1667, 0.0688], ["Ga", 0.0, 0.5, 0.1104], ["Ga", 0.1667, 0.8333, 0.1104], ["Ga", 0.0, 0.0, 0.1104], ["Ga", 0.1667, 0.3333, 0.1104], ["Ga", 0.3333, 0.6667, 0.1104], ["Ga", 0.3333, 0.1667, 0.1104], ["Ga", 0.5, 0.5, 0.1104], ["Ga", 0.6667, 0.8333, 0.1104], ["Ga", 0.5, 0.0, 0.1104], ["Ga", 0.6667, 0.3333, 0.1104], ["Ga", 0.8333, 0.6667, 0.1104], ["Ga", 0.8333, 0.1667, 0.1104], ["N", 0.1667, 0.6667, 0.124], ["N", 0.3333, 1.0, 0.124], ["N", 0.1667, 0.1667, 0.124], ["N", 0.3333, 0.5, 0.124], ["N", 0.5, 0.8333, 0.124], ["N", 0.5, 0.3333, 0.124], ["N", 0.6667, 0.6667, 0.124], ["N", 0.8333, 1.0, 0.124], ["N", 0.6667, 0.1667, 0.124], ["N", 0.8333, 0.5, 0.124], ["N", 0.0, 0.8333, 0.124], ["N", 1.0, 0.3333, 0.124], ["Ga", 0.1667, 0.6667, 0.1656], ["Ga", 0.3333, 1.0, 0.1656], ["Ga", 0.1667, 0.1667, 0.1656], ["Ga", 0.3333, 0.5, 0.1656], ["Ga", 0.5, 0.8333, 0.1656], ["Ga", 0.5, 0.3333, 0.1656], ["Ga", 0.6667, 0.6667, 0.1656], ["Ga", 0.8333, 1.0, 0.1656], ["Ga", 0.6667, 0.1667, 0.1656], ["Ga", 0.8333, 0.5, 0.1656], ["Ga", 0.0, 0.8333, 0.1656], ["Ga", 1.0, 0.3333, 0.1656], ["N", 0.0, 0.5, 0.1792], ["N", 0.1667, 0.8333, 0.1792], ["N", 0.0, 0.0, 0.1792], ["N", 0.1667, 0.3333, 0.1792], ["N", 0.3333, 0.6667, 0.1792], ["N", 0.3333, 0.1667, 0.1792], ["N", 0.5, 0.5, 0.1792], ["N", 0.6667, 0.8333, 0.1792], ["N", 0.5, 0.0, 0.1792], ["N", 0.6667, 0.3333, 0.1792], ["N", 0.8333, 0.6667, 0.1792], ["N", 0.8333, 0.1667, 0.1792], ["Ga", 0.0, 0.5, 0.2207], ["Ga", 0.1667, 0.8333, 0.2207], ["Ga", 0.0, 0.0, 0.2207], ["Ga", 0.1667, 0.3333, 0.2207], ["Ga", 0.3333, 0.6667, 0.2207], ["Ga", 0.3333, 0.1667, 0.2207], ["Ga", 0.5, 0.5, 0.2207], ["Ga", 0.6667, 0.8333, 0.2207], ["Ga", 0.5, 0.0, 0.2207], ["Ga", 0.6667, 0.3333, 0.2207], ["Ga", 0.8333, 0.6667, 0.2207], ["Ga", 0.8333, 0.1667, 0.2207], ["N", 0.1667, 0.6667, 0.2343], ["N", 0.3333, 1.0, 0.2343], ["N", 0.1667, 0.1667, 0.2343], ["N", 0.3333, 0.5, 0.2343], ["N", 0.5, 0.8333, 0.2343], ["N", 0.5, 0.3333, 0.2343], ["N", 0.6667, 0.6667, 0.2343], ["N", 0.8333, 1.0, 0.2343], ["N", 0.6667, 0.1667, 0.2343], ["N", 0.8333, 0.5, 0.2343], ["N", 0.0, 0.8333, 0.2343], ["N", 1.0, 0.3333, 0.2343], ["H", 0.3333, 1.0, 0.256], ["H", 0.1667, 0.1667, 0.256], ["H", 0.3333, 0.5, 0.256], ["H", 0.5, 0.8333, 0.256], ["H", 0.6667, 0.6667, 0.256], ["H", 0.6667, 0.1667, 0.256], ["H", 0.8333, 0.5, 0.256], ["H", 0.0, 0.8333, 0.256], ["H", 1.0, 0.3333, 0.256], ["Si", 0.5754, 0.0614, 0.8894], ["Si", 0.8308, 0.8197, 0.9482], ["O", 0.331, 0.7621, 0.7476], ["N", 0.5863, 0.714, 0.7621], ["Er", 0.7496, 0.2405, 0.8264], ["Si", 0.221, 0.5121, 0.8308], ["O", 0.6534, 0.8736, 0.713], ["N", 0.8483, 0.9754, 0.7569], ["N", 0.0091, 0.8725, 0.8624], ["O", 0.8202, 0.6325, 0.6332], ["N", 0.34, 0.2278, 0.7272], ["Er", 0.5404, 0.3382, 0.8762], ["O", 0.7048, 0.6977, 0.6778], ["Er", 0.4308, 0.4213, 0.819], ["Er", 0.1359, 0.1165, 0.8558], ["N", 0.4772, 0.1108, 0.7173], ["O", 0.2633, 0.4494, 0.7324], ["O", 0.389, 0.6681, 0.9631], ["Si", 0.9996, 0.3071, 0.8754], ["N", 0.9079, 0.2303, 0.7891], ["Si", 0.0707, 0.2466, 0.7916], ["O", 0.3467, 0.2449, 0.8484], ["N", 0.1158, 0.8096, 0.638], ["O", 0.496, 0.6372, 0.9139], ["O", 0.5964, 0.4118, 0.706], ["Er", 0.9515, 0.1202, 0.715], ["O", 0.825, 0.6326, 0.8415], ["Si", 0.3515, 0.3193, 0.9455], ["Er", 0.8568, 0.3857, 0.7585], ["Er", 0.5157, 0.9379, 0.734], ["Er", 0.8498, 0.3961, 0.9272], ["O", 0.9714, 0.0208, 0.6346], ["O", 0.1217, 0.5803, 0.708], ["N", 0.8667, 0.6983, 0.9595], ["O", 0.3605, 0.7147, 0.6339], ["N", 0.6907, 0.3038, 0.9601], ["O", 0.3924, 0.3011, 0.9142], ["Er", 0.8795, 0.3216, 0.6634], ["Si", 0.5206, 0.2763, 0.7272], ["Er", 0.9557, 0.5969, 0.8708], ["N", 0.6829, 0.9045, 0.6343], ["N", 0.9386, 0.1267, 0.8753], ["O", 0.6225, 0.329, 0.755], ["Er", 0.0351, 0.9643, 0.778], ["Si", 0.8632, 0.8004, 0.8417], ["Er", 0.1131, 0.7165, 0.7435], ["N", 0.7376, 0.8275, 0.8552], ["N", 0.2014, 0.4017, 0.8042], ["O", 0.7754, 0.4705, 0.8935], ["O", 0.8017, 0.1326, 0.9591], ["Si", 0.9668, 0.6607, 0.6478], ["N", 0.8654, 0.4761, 0.8039], ["O", 0.0683, 0.3302, 0.6932], ["O", 0.6352, 0.9533, 0.8835], ["Si", 0.7116, 0.8298, 0.7406], ["Si", 0.8518, 0.7728, 0.6942], ["N", 0.0025, 0.5279, 0.6417], ["O", 0.4096, 0.4162, 0.7685], ["Er", 0.4787, 0.0956, 0.6675], ["O", 0.6785, 0.1586, 0.9159], ["N", 0.0394, 0.7473, 0.911], ["O", 0.9053, 0.3624, 0.8601], ["O", 0.605, 0.1687, 0.8641], ["Si", 0.039, 0.6016, 0.8001], ["Si", 0.0195, 0.7032, 0.9466], ["O", 0.005, 0.3317, 0.9099], ["Er", 0.5367, 0.7481, 0.6659], ["Si", 0.4994, 0.6427, 0.9468], ["Si", 0.7421, 0.5068, 0.8172], ["Er", 0.6685, 0.5512, 0.7527], ["O", 0.8688, 0.8428, 0.8084], ["O", 0.9354, 0.69, 0.6821], ["O", 0.0732, 0.1199, 0.8121], ["O", 0.0912, 0.5472, 0.7725], ["O", 0.4153, 0.9878, 0.8987], ["O", 0.1214, 0.5925, 0.8295], ["Si", 0.7749, 0.994, 0.8626], ["Si", 0.2969, 0.0544, 0.7221], ["O", 0.0716, 0.7565, 0.7907], ["Si", 0.8348, 0.0389, 0.6448], ["O", 0.8359, 0.0987, 0.6763], ["O", 0.8791, 0.1929, 0.6291], ["O", 0.2397, 0.9641, 0.6927], ["O", 0.5413, 0.5142, 0.8588], ["Er", 0.1334, 0.9969, 0.6584], ["N", 0.3381, 0.1346, 0.6406], ["N", 0.4943, 0.0079, 0.9597], ["O", 0.8169, 0.1881, 0.7355], ["O", 0.1951, 0.2996, 0.9549], ["O", 0.9391, 0.9749, 0.9625], ["O", 0.1575, 0.8433, 0.9621], ["O", 0.1881, 0.9521, 0.7464], ["O", 0.8014, 0.7506, 0.728], ["Er", 0.9926, 0.1375, 0.9272], ["O", 0.6533, 0.5551, 0.7984], ["O", 0.1587, 0.4077, 0.861], ["O", 0.1229, 0.0398, 0.9083], ["N", 0.1179, 0.1999, 0.7593], ["O", 0.6292, 0.3591, 0.8309], ["O", 0.8817, 0.5754, 0.7442], ["Er", 0.6628, 0.8512, 0.8028], ["O", 0.4476, 0.8896, 0.6791], ["Si", 0.6521, 0.1399, 0.951], ["Er", 0.2414, 0.7229, 0.668], ["Er", 0.3189, 0.008, 0.9349], ["Si", 0.2793, 0.3146, 0.7476], ["O", 0.3221, 0.5779, 0.6828], ["Er", 0.5207, 0.6817, 0.8697], ["Si", 0.194, 0.4822, 0.7037], ["O", 0.8627, 0.8628, 0.9146], ["O", 0.6643, 0.7718, 0.9586], ["O", 0.7383, 0.0418, 0.833], ["O", 0.3491, 0.1893, 0.9631], ["O", 0.4722, 0.4818, 0.9599], ["O", 0.5083, 0.5362, 0.6369], ["Er", 0.3476, 0.6003, 0.7706], ["Er", 0.6318, 0.4821, 0.6614], ["N", 0.6743, 0.3026, 0.6456], ["Si", 0.7958, 0.0987, 0.7666], ["Si", 0.0106, 0.8759, 0.8987], ["N", 0.3972, 0.6295, 0.8275], ["N", 0.6286, 0.0066, 0.7764], ["O", 0.9594, 0.94, 0.6925], ["N", 0.0109, 0.5528, 0.9563]]}, "definitions": "The barrier for holes is the channel's valence edge less the insulator's, and that for electrons is the insulator's conduction edge less the channel's. By our own rule, the glass's valence edge passes over one filled level for every 20 anions, which in oxides usually puts it 0.2 to 0.7 eV under the highest, and with nitrogen can put it further. Its conduction edge passes over up to as many empty levels that are spread over fewer than ten atoms.", "run_times": ["r²SCAN and HSE06 on the channel's crystal in our DFT code (4 atoms): 11 s on 16 vCPUs (Intel Xeon).", "melt, quench and vibrations of the glass with PET-MAD, 6 runs (111 atoms): 988 to 1,583 s each on 4 vCPUs (AMD EPYC, Intel Xeon).", "r²SCAN relaxation of the glass in our DFT code, 6 runs (111 atoms): 301 to 772 s each on 16 vCPUs (Intel Xeon).", "levels of the glass in our DFT code, once with HSE06 and twice with dielectric-dependent PBE0, 6 runs (111 atoms): 330 to 475 s each on 16 vCPUs (Intel Xeon).", "melt and quench of the insulator on the channel with PET-MAD, 10 runs (292 atoms): 829 to 1,209 s each on 16 vCPUs (AMD EPYC, Intel Xeon).", "r²SCAN relaxation of the stack in our DFT code, 10 runs (382 atoms): 463 to 908 s each on 16 vCPUs (Intel Xeon)."]}